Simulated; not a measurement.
{"material": "amorphous SiO₂/largely crystalline HfO₂ with an oxide layer of 75% Al and 25% Nb", "family": "dipole layers between amorphous silica and largely crystalline hafnia", "design": {"dopant": "Nb", "codopant": "Al", "share": 75}, "added_cations_1e14_per_cm2": {"Al": 5.44, "Nb": 1.81}, "method": "Learned potentials made this structure. NEP89 quenched the two films, and PET-MAD relaxed them, and then, with every mass set to 25 u, melted the middle of the stack at 5000 K, held it at 3200 K for 4.5 ps, cooled it to 1400 K in 9 ps and then to 100 K, and relaxed it. r²SCAN at 500 eV (PAW, Γ point, dipole correction) then relaxed it for up to 12 steps, towards 0.12 eV/Å. Atoms tagged 0 stayed where the potentials put them, and those tagged 2 moved as one body. The undoped stacks' and crystalline oxides' values were calculated beforehand in the DFT code, with the same PAW files. A threshold shift is the vacuum step of a blank, which is the same stack with a layer of HfO₂, less this stack's.", "check_against_measurements": "This method missed its check: for six elements, differences between mean shifts were 0.32 V off, where 0.25 was allowed and predicting no change gives 0.44. That supports a large change's direction, and not its size. The other quantities are unchecked. Measured with Al alone, in other stacks: +40 mV for each 10¹⁴/cm² (Suarez-Segovia et al., IEEE Electron Device Letters), and +0.12 V for 0.56 nm of its oxide (Zheng et al., IEEE Transactions on Electron Devices, 2022). No measured shift was compared for Nb.", "limits": "There is no silicon channel, gate metal or fixed charge, and the layer was put at the interface by hand. The potentials have no explicit long-range electrostatics. PET-MAD's energies favour large dipoles more than r²SCAN's do, so it probably exaggerates differences between layers. The slab's free faces can set its gap. The melt's height is fixed by an assumed volume for each oxide, which the added thickness mostly repeats.", "note": "This is one small glass. Its step scatters from glass to glass by 0.6 to 1.2 V, depending on the layer, so only the mean of many is a prediction. A state's shares are as the DFT code divides it among the atoms, and another division would give other shares.", "zero_of_the_shifts": "The blank only adds HfO₂ to HfO₂, which should shift nothing, yet its vacuum step lies 0.26 ± 0.05 V from that of the stack with no layer, for an unknown cause. So the zero of these shifts is unsure by about that much, and those from the blank were mostly more negative than the measured ones.", "threshold_shift_of_all_cells_V": {"mean": 0.291, "standard_error": 0.074, "cells": 128, "mean_from_the_stack_with_no_layer": 0.556}, "r2SCAN": {"vacuum_step_hafnia_less_silica_eV": -1.475, "slab_gap_eV": 3.385, "highest_filled_state_shares": {"O": 0.95, "Si": 0.0, "Hf": 0.04, "Al": 0.01, "Nb": 0.0}, "lowest_empty_state_shares": {"O": 0.28, "Si": 0.0, "Hf": 0.03, "Al": 0.0, "Nb": 0.68}, "threshold_shift_V": 1.021, "largest_force_left_eV_per_angstrom": 0.079, "dopants": {"Al": {"effective_coordination_number": 4.24, "oxygen_bond_angstrom": 1.785, "share_of_its_oxygens_on_Si": 0.29, "share_of_its_oxygens_on_Hf": 0.75}, "Nb": {"effective_coordination_number": 3.94, "oxygen_bond_angstrom": 1.897, "share_of_its_oxygens_on_Si": 0.0, "share_of_its_oxygens_on_Hf": 0.62}}, "Si_O_Si_bridges": 43, "oxygens_on_one_Si": 10, "O_O_bonds": 0}, "structure_from_the_learned_potentials": {"cell_angstrom": [10.5, 10.5, 29.0], "elements": "O O Si Si Si O O O Si O O Si O O Si O Si O Si Si O O O O O Si O Si O O O O Si O Si Si O O Si O O O O Si O O O O O O Si O O Si O O O O O O Si O Si O Si Si O O O Si Si O O O O O O O Hf O O Hf O Hf O Hf Hf O Hf O Hf Hf O O Hf O O O Hf O O O O O O Hf O O Hf O O Hf O O Hf O Hf O Hf O Hf Hf Hf O Hf O Hf O O O Hf O O O O O O O O O Hf O O Hf Al Al O Al O O O O O Nb O O Al O O Nb O Al O Al O O", "tags": "1110001110011001101110100001111000000010001001111010111100111110101110002211112111212211122112112221222112211121111121111221221112121211221111121111111111111111111111", "positions_angstrom": [[3.938, 9.092, 10.333], [9.495, 0.831, 10.656], [0.874, 6.415, 10.934], [5.177, 0.056, 6.905], [10.236, 8.836, 7.291], [8.065, 0.122, 8.604], [0.449, 3.275, 14.97], [1.734, 10.334, 10.59], [5.66, 0.705, 12.807], [1.141, 4.42, 7.685], [4.697, 5.555, 5.724], [1.528, 3.362, 11.712], [7.795, 3.19, 11.141], [2.021, 5.082, 5.32], [1.091, 3.98, 6.118], [1.833, 7.654, 11.29], [3.372, 9.895, 14.245], [6.965, 6.523, 6.868], [9.094, 10.079, 9.736], [4.826, 4.795, 9.532], [1.004, 6.304, 9.333], [5.476, 10.496, 8.468], [8.129, 6.795, 9.274], [4.266, 1.364, 6.506], [8.49, 2.088, 6.875], [3.159, 6.142, 5.85], [2.283, 10.496, 5.534], [4.836, 10.433, 9.978], [1.336, 4.964, 11.544], [1.648, 2.521, 10.328], [5.187, 6.124, 10.397], [9.384, 10.019, 6.495], [2.674, 8.983, 6.048], [4.204, 9.258, 6.626], [2.622, 1.268, 6.518], [8.585, 3.684, 6.532], [8.774, 4.814, 7.712], [2.877, 6.382, 7.437], [2.272, 1.134, 9.723], [6.706, 0.15, 6.299], [2.934, 7.616, 5.166], [1.292, 8.655, 6.88], [0.393, 0.763, 14.192], [8.154, 0.487, 7.026], [1.854, 2.555, 5.94], [8.467, 8.976, 10.724], [3.208, 4.727, 9.376], [1.67, 4.826, 16.396], [5.314, 3.518, 10.374], [9.471, 7.399, 7.098], [6.298, 3.448, 11.66], [7.084, 4.106, 5.941], [7.285, 6.982, 11.753], [10.374, 2.216, 13.877], [5.79, 0.086, 11.283], [4.952, 7.126, 12.93], [10.009, 3.853, 5.685], [5.543, 4.683, 8.088], [2.828, 9.245, 12.867], [9.847, 6.731, 11.315], [8.456, 7.369, 10.754], [6.124, 4.82, 12.496], [2.582, 9.083, 11.264], [2.164, 1.002, 8.078], [5.843, 6.303, 11.894], [2.068, 5.464, 8.501], [0.046, 2.825, 12.304], [3.844, 1.213, 10.037], [5.815, 2.3, 12.66], [8.352, 6.4, 7.73], [6.032, 5.204, 6.614], [10.206, 9.215, 8.872], [9.36, 3.316, 22.189], [1.854, 10.176, 21.57], [9.761, 1.651, 20.243], [4.436, 5.643, 16.342], [8.878, 0.614, 15.976], [2.281, 10.088, 15.387], [3.296, 8.577, 22.019], [1.332, 1.636, 16.889], [7.594, 4.48, 20.143], [0.43, 0.024, 16.078], [9.938, 8.66, 23.834], [3.368, 4.884, 18.01], [1.884, 1.582, 23.495], [3.065, 1.54, 21.832], [2.685, 3.695, 14.816], [5.006, 5.649, 21.083], [5.869, 2.66, 17.072], [4.114, 3.358, 21.985], [8.671, 1.397, 21.984], [0.564, 10.402, 19.851], [10.232, 6.254, 18.062], [6.795, 4.732, 22.73], [5.855, 0.116, 20.936], [8.764, 2.037, 13.536], [9.751, 7.01, 21.948], [7.197, 7.723, 23.76], [5.922, 6.596, 22.808], [4.725, 0.725, 17.154], [9.865, 10.151, 21.694], [1.489, 3.532, 21.696], [1.965, 8.628, 23.649], [6.745, 1.984, 21.267], [4.262, 0.623, 13.674], [0.611, 6.903, 23.409], [1.708, 6.792, 21.71], [10.078, 5.062, 20.259], [5.837, 7.507, 19.681], [6.966, 4.454, 17.269], [1.877, 5.007, 23.718], [0.486, 3.22, 19.871], [0.412, 8.473, 19.827], [4.673, 3.433, 18.907], [5.752, 3.775, 20.709], [3.39, 8.087, 20.1], [8.704, 5.22, 21.95], [6.866, 9.528, 19.514], [8.544, 5.088, 18.474], [2.252, 10.106, 18.409], [0.938, 6.637, 19.713], [3.008, 5.153, 22.01], [0.496, 3.365, 23.39], [2.114, 7.084, 17.938], [8.367, 8.52, 22.355], [9.88, 1.4, 23.677], [3.121, 1.517, 18.25], [10.269, 8.528, 16.283], [1.911, 3.374, 18.394], [7.364, 10.313, 22.353], [4.176, 6.826, 14.72], [9.901, 5.19, 23.73], [9.964, 10.453, 18.16], [5.381, 8.368, 21.572], [7.397, 7.0, 21.205], [6.636, 2.2, 15.43], [3.926, 6.743, 23.07], [4.292, 0.001, 22.257], [3.319, 5.21, 13.959], [7.136, 1.701, 18.282], [8.011, 0.042, 17.883], [4.326, 1.076, 19.988], [6.488, 6.875, 15.582], [0.672, 10.25, 23.283], [6.052, 6.013, 17.133], [5.249, 9.593, 16.617], [7.035, 9.34, 16.573], [8.972, 2.101, 11.664], [7.347, 6.825, 18.255], [3.769, 3.102, 16.525], [4.738, 8.537, 17.92], [9.857, 3.536, 18.015], [1.856, 1.612, 20.052], [8.218, 7.746, 15.574], [2.136, 7.225, 15.226], [9.519, 6.239, 15.546], [3.063, 8.532, 18.455], [4.472, 8.944, 15.107], [2.496, 5.256, 19.911], [0.7, 6.822, 16.315], [4.977, 6.043, 18.627], [0.706, 3.325, 16.894], [8.422, 8.377, 14.029], [7.753, 1.115, 14.697], [6.841, 0.073, 13.67], [2.433, 2.914, 12.962]]}, "structure_after_r2SCAN": {"cell_angstrom": [10.5, 10.5, 29.0], "elements": "O O Si Si Si O O O Si O O Si O O Si O Si O Si Si O O O O O Si O Si O O O O Si O Si Si O O Si O O O O Si O O O O O O Si O O Si O O O O O O Si O Si O Si Si O O O Si Si O O O O O O O Hf O O Hf O Hf O Hf Hf O Hf O Hf Hf O O Hf O O O Hf O O O O O O Hf O O Hf O O Hf O O Hf O Hf O Hf O Hf Hf Hf O Hf O Hf O O O Hf O O O O O O O O O Hf O O Hf Al Al O Al O O O O O Nb O O Al O O Nb O Al O Al O O", "tags": "1110001110011001101110100001111000000010001001111010111100111110101110002211112111212211122112112221222112211121111121111221221112121211221111121111111111111111111111", "positions_angstrom": [[3.931, 9.11, 10.276], [9.532, 0.883, 10.59], [0.894, 6.467, 10.903], [5.177, 0.056, 6.905], [10.236, 8.836, 7.291], [8.065, 0.122, 8.604], [0.55, 3.298, 14.823], [1.735, 10.385, 10.58], [5.745, 0.724, 12.734], [1.141, 4.42, 7.685], [4.697, 5.555, 5.724], [1.588, 3.426, 11.603], [7.859, 3.31, 11.045], [2.021, 5.082, 5.32], [1.091, 3.98, 6.118], [1.85, 7.702, 11.254], [3.47, 9.953, 14.151], [6.965, 6.523, 6.868], [9.111, 10.1, 9.725], [4.828, 4.807, 9.517], [1.001, 6.329, 9.306], [5.476, 10.496, 8.468], [8.152, 6.82, 9.268], [4.266, 1.364, 6.506], [8.49, 2.088, 6.875], [3.159, 6.142, 5.85], [2.283, 10.496, 5.534], [4.838, 10.444, 9.959], [1.384, 5.029, 11.514], [1.676, 2.584, 10.223], [5.238, 6.151, 10.325], [9.384, 10.019, 6.495], [2.674, 8.983, 6.048], [4.204, 9.258, 6.626], [2.622, 1.268, 6.518], [8.585, 3.684, 6.532], [8.774, 4.814, 7.712], [2.877, 6.382, 7.437], [2.292, 1.166, 9.704], [6.706, 0.15, 6.299], [2.934, 7.616, 5.166], [1.292, 8.655, 6.88], [0.527, 0.796, 14.038], [8.154, 0.487, 7.026], [1.854, 2.555, 5.94], [8.49, 9.014, 10.732], [3.208, 4.749, 9.392], [1.802, 4.871, 16.186], [5.315, 3.533, 10.363], [9.471, 7.399, 7.098], [6.361, 3.501, 11.596], [7.084, 4.106, 5.941], [7.337, 6.985, 11.734], [10.47, 2.238, 13.735], [5.825, 0.076, 11.233], [4.978, 7.214, 12.782], [10.009, 3.853, 5.685], [5.543, 4.683, 8.088], [2.884, 9.292, 12.808], [9.879, 6.777, 11.31], [8.494, 7.406, 10.736], [6.133, 4.856, 12.451], [2.592, 9.126, 11.219], [2.164, 1.002, 8.078], [5.886, 6.334, 11.814], [2.068, 5.464, 8.501], [0.113, 2.889, 12.187], [3.861, 1.233, 10.042], [5.976, 2.305, 12.577], [8.352, 6.4, 7.73], [6.032, 5.204, 6.614], [10.206, 9.215, 8.872], [9.512, 3.369, 21.97], [2.006, 10.23, 21.351], [9.897, 1.693, 20.019], [4.589, 5.648, 16.132], [9.004, 0.676, 15.814], [2.408, 10.15, 15.316], [3.448, 8.63, 21.8], [1.421, 1.676, 16.766], [7.748, 4.529, 19.925], [0.54, 0.067, 15.931], [10.09, 8.713, 23.615], [3.512, 4.939, 17.814], [2.037, 1.635, 23.276], [3.218, 1.593, 21.613], [2.817, 3.734, 14.645], [5.176, 5.716, 20.856], [6.009, 2.721, 16.901], [4.266, 3.412, 21.766], [8.823, 1.45, 21.766], [0.72, 10.449, 19.642], [10.374, 6.314, 17.858], [6.947, 4.786, 22.511], [6.003, 0.172, 20.73], [8.862, 2.041, 13.394], [9.903, 7.063, 21.729], [7.349, 7.776, 23.541], [6.074, 6.65, 22.59], [4.879, 0.768, 16.977], [10.017, 10.205, 21.475], [1.641, 3.585, 21.477], [2.118, 8.681, 23.43], [6.897, 2.039, 21.057], [4.338, 0.697, 13.584], [0.763, 6.956, 23.19], [1.86, 6.845, 21.491], [10.23, 5.123, 20.05], [5.983, 7.54, 19.471], [7.11, 4.511, 17.066], [2.029, 5.06, 23.499], [0.614, 3.272, 19.66], [0.568, 8.519, 19.64], [4.83, 3.506, 18.711], [5.914, 3.825, 20.518], [3.523, 8.135, 19.888], [8.856, 5.273, 21.731], [7.016, 9.579, 19.311], [8.68, 5.146, 18.259], [2.398, 10.151, 18.226], [1.1, 6.692, 19.503], [3.16, 5.206, 21.791], [0.648, 3.418, 23.171], [2.265, 7.137, 17.722], [8.519, 8.573, 22.136], [10.032, 1.453, 23.458], [3.256, 1.567, 18.037], [10.378, 8.56, 16.092], [2.04, 3.456, 18.198], [7.516, 10.366, 22.134], [4.256, 6.876, 14.565], [10.053, 5.244, 23.511], [10.082, 10.443, 17.977], [5.533, 8.421, 21.353], [7.554, 7.051, 20.992], [6.776, 2.275, 15.262], [4.078, 6.796, 22.851], [4.444, 0.054, 22.038], [3.415, 5.255, 13.786], [7.265, 1.751, 18.103], [8.138, 0.092, 17.704], [4.472, 1.146, 19.789], [6.614, 6.94, 15.38], [0.824, 10.303, 23.064], [6.196, 6.063, 16.915], [5.406, 9.647, 16.432], [7.184, 9.398, 16.377], [9.032, 2.198, 11.545], [7.494, 6.882, 18.031], [3.889, 3.114, 16.353], [4.888, 8.582, 17.72], [9.98, 3.595, 17.811], [1.996, 1.676, 19.839], [8.347, 7.795, 15.362], [2.234, 7.284, 15.02], [9.643, 6.273, 15.341], [3.211, 8.58, 18.241], [4.58, 8.992, 14.964], [2.667, 5.325, 19.705], [0.806, 6.859, 16.112], [5.13, 6.098, 18.401], [0.834, 3.372, 16.704], [8.565, 8.429, 13.824], [7.853, 1.145, 14.558], [6.899, 0.068, 13.616], [2.524, 2.942, 12.808]]}, "run_times": ["melt and quench of 2 cells with the learned potential PET-MAD, 64 runs (166 atoms): 2,433 to 7,485 s each on 4 vCPUs (AMD EPYC, Intel Xeon).", "r²SCAN relaxation, 128 runs (166 atoms): 93 to 1,123 s each on 16 vCPUs (AMD EPYC, Intel Xeon).", "HSE06 single point, 4 runs (166 atoms): 483 to 681 s each on 16 vCPUs (AMD EPYC)."]}